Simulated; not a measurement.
{"formula": "GaAl2(PO4)3", "space_group": "C2", "property": "Bader charges", "method": {"name": "r²SCAN, with Bader's analysis of the density", "program": "our DFT code", "known_error": "In our tests on over 100 crystals, our DFT code's and VASP's mean charges of an element differed by 0.01 e in the median, and by about 0.3 e at most, in perchlorates, where our DFT code's match a calculation with all the electrons."}, "notes": ["Sites are numbered by element in the order of the structure's list, and are given only where an element's atoms differ by 0.05 e or more.", "A Bader charge is not an oxidation state: in a salt it's usually smaller, and in an alloy it also counts how the atoms share the space.", "Our own script averages the atoms' charges, and gives any maximum of the density on a bond between two like atoms of a non-metal or metalloid to those atoms.", "The remaining notes are on the crystal's structure and ground state.", "The gap in r²SCAN is typically 20 to 30% too narrow, by our tests."], "structure": {"cell": {"a": 8.539, "b": 4.942, "c": 10.993, "beta": 90.58}, "sites": [["Ga", "2a", 0, 0.0021, 0], ["Al", "4c", 0.2304, 0.6976, 0.3329], ["P", "2b", 0, 0.0005, 0.5], ["P", "4c", 0.2292, 0.6994, 0.8322], ["O", "4c", 0.06, 0.8204, 0.3974], ["O", "4c", 0.0674, 0.7994, 0.8721], ["O", "4c", 0.1304, 0.1819, 0.55], ["O", "4c", 0.1589, 0.212, 0.0578], ["O", "4c", 0.2068, 0.3771, 0.2699], ["O", "4c", 0.2108, 0.4106, 0.7849]], "relaxed_in": "r²SCAN", "starting_structure": "a calculated one from the Materials Project"}, "values": {"mean_charges_e": {"Ga": 2.08, "Al": 2.6, "P": 3.93, "O": -1.59}, "charges_of_unlike_sites_e": {"O1": -1.64, "O2": -1.5, "O3": -1.64, "O4": -1.5, "O5": -1.63, "O6": -1.63}, "mean_basin_volumes_Å3": {"Ga": 8.6, "Al": 3.5, "P": 2.7, "O": 17.4}}, "ground_state": {"method": "r²SCAN", "program": "our DFT code", "energy_above_hull_meV_per_atom": 0, "magnetic_order": "none"}, "run_times": {"this_property": ["Our DFT code, r²SCAN single point with Bader charges (18 atoms, 192 k-points): 16 s on 16 vCPUs (AMD EPYC)."]}}